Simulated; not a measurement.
{"formula": "IrPtGa2", "space_group": "P4/mmm", "property": "relaxed structure and formation energy", "method": {"name": "r²SCAN", "program": "our DFT code", "known_error": "On alloys and other crystals with few anions or none in our tests, it missed measured formation enthalpies by 0.05 eV per atom and volumes by 1.5% on average. Its competing phases and elements may have used any of our builds. Put on one zero, their energies agreed within 0.13 meV per atom in nine of ten, but about one magnetic run in fifty ended in another state."}, "notes": ["A learned potential took the relaxation's first steps, and DFT finished it. No distortion of lower symmetry was looked for, except any that an order of spins or orbitals brings, so the crystal may be unstable against one.", "The values with spin–orbit coupling rest on a further run, with no atom moved. All the others leave it out. In our tests on six compounds, our DFT code and VASP differed by 0.01 eV per atom on average in the coupling's effect on the formation energy.", "The hull is built from a list of measured and predicted phases of these elements, in the same method. Most of those were relaxed by a learned potential and then loosely by DFT, which in a few left the potential's cell as it was.", "In our tests the cohesive energies of 22 transition metals missed by 0.4 eV per atom on average, and a compound carries its elements' errors in proportion.", "The states at the Fermi level are averaged over about 0.1 eV.", "The formation energy is relative to fcc Ir, fcc Pt and α-Ga.", "Our list of phases has no other structure of this formula, so none was compared."], "structure": {"cell": {"a": 2.878, "c": 6.941}, "sites": [["Ir", "1a", 0, 0, 0], ["Pt", "1b", 0, 0, 0.5], ["Ga", "2h", 0.5, 0.5, 0.2388]], "relaxed_in": "r²SCAN", "before_relaxation": {"source": "a calculated one from the Alexandria database", "space_group": "P4/mmm", "cell": {"a": 2.909, "c": 7.01}, "sites": [["Ir", "1a", 0, 0, 0], ["Pt", "1b", 0, 0, 0.5], ["Ga", "2h", 0.5, 0.5, 0.239]]}}, "values": {"formation_energy_eV_per_atom": -0.485, "energy_above_hull_meV_per_atom": 89, "cohesive_energy_eV_per_atom": 5.11, "band_gap_eV": 0.0, "states_at_fermi_level_per_eV_per_atom": 0.25, "unenhanced_sommerfeld_coefficient_mJ_per_K2_per_mol_of_atoms": 0.59, "density_g_per_cm3": 15.22, "volume_Å3_per_atom": 14.37, "magnetic_order": "none", "formation_energy_with_spin_orbit_eV_per_atom": -0.452, "band_gap_with_spin_orbit_eV": 0.0, "states_at_fermi_level_with_spin_orbit_per_eV_per_atom": 0.26, "dimensions_of_bonding": 3, "is_polar": false, "nearest_neighbours_Å": {"Ir–Ga": 2.62, "Pt–Ga": 2.73}, "neighbours": {"Ir": "8 Ga at 2.62 Å and 4 Ir at 2.88 Å [cuboctahedron]", "Pt": "8 Ga at 2.73 Å and 4 Pt at 2.88 Å [cuboctahedron]", "Ga": "4 Ir at 2.62 Å, 4 Pt at 2.73 Å and 4 Ga at 2.88 Å [cuboctahedron]"}, "shortest_distances_of_other_pairs_Å": {"Ir–Pt": 3.47}, "lowest_mixture_of_other_formulas": [{"formula": "PtGa", "space_group": "P6_3/mmc", "share_of_atoms": 0.5, "formation_energy_eV_per_atom": -0.708, "structure_is_from": "Alexandria"}, {"formula": "IrGa", "space_group": "C2/m", "share_of_atoms": 0.5, "formation_energy_eV_per_atom": -0.441, "structure_is_by_analogy": true}], "energy_above_that_mixture_meV_per_atom": 89}, "notes_on_the_results": {"notes": ["The IrGa in the mixture lies 11 meV per atom below a measured form, which is in space group Pm-3m (COD 1523837).", "No lower state came from starting with parallel spins."]}, "run_times": {"relaxation_and_ground_state": ["The learned potential PET-MAD, first guess at the structure, which DFT may not use (4 atoms): 17 s on 4 vCPUs (AMD EPYC).", "Our DFT code, r²SCAN single point, 4 runs (4 atoms): from 4 s (144 k-points, spin-polarised) to 11 s (576 k-points, spin-polarised, light settings) on 4 vCPUs, summing to 30 s.", "Our DFT code, r²SCAN relaxation (4 atoms, 648 k-points, 5 steps): 8 s on 4 vCPUs (AMD EPYC).", "Our DFT code, r²SCAN relaxation (4 atoms, 3,584 k-points, 6 steps): 10 s on 16 vCPUs (AMD EPYC).", "Our DFT code, r²SCAN single point with band energies (4 atoms, 768 k-points, bands at 333 k-points): 8 s on 4 vCPUs (AMD EPYC).", "Our DFT code, r²SCAN single point with density of states (4 atoms, 2,744 k-points): 11 s on 4 vCPUs (AMD EPYC).", "Our DFT code, r²SCAN+SOC single point with density of states (4 atoms, 2,744 k-points): 36 s on 16 vCPUs (Intel Xeon).", "Together these used 17 vCPU-minutes."]}}